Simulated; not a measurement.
{"formula": "ScAu2Zn2", "space_group": "I4/mmm", "property": "Bader charges", "method": {"name": "r²SCAN, with Bader's analysis of the density", "program": "our DFT code", "known_error": "In our tests on over 100 crystals, our DFT code's and VASP's mean charges of an element differed by 0.01 e in the median, and by about 0.3 e at most, in perchlorates, where our DFT code's match a calculation with all the electrons."}, "notes": ["A Bader charge is not an oxidation state: in a salt it's usually smaller, and in an alloy it also counts how the atoms share the space.", "Our own script averages the atoms' charges, and gives any maximum of the density on a bond between two like atoms of a non-metal or metalloid to those atoms.", "Electrons between the atoms, as in an electride, count as an atom's unless the density has a maximum there.", "The values leave out spin–orbit coupling."], "values": {"mean_charges_e": {"Sc": 1.71, "Au": -1.2, "Zn": 0.34}, "mean_basin_volumes_Å3": {"Sc": 11.5, "Au": 25.1, "Zn": 13.5}}, "structure": {"cell": {"a": 3.688, "c": 13.05}, "sites": [["Sc", "2a", 0, 0, 0], ["Au", "4e", 0, 0, 0.3959], ["Zn", "4d", 0, 0.5, 0.25]], "relaxed_in": "r²SCAN", "starting_structure": "a calculated one from the Open Quantum Materials Database"}, "ground_state": {"method": "r²SCAN", "program": "our DFT code", "energy_above_hull_meV_per_atom": 52, "magnetic_order": "none"}, "run_times": {"this_property": ["Our DFT code, r²SCAN single point with Bader charges (5 atoms, 1,125 k-points): 33 s on 4 vCPUs (Intel Xeon)."]}}